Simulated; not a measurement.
{"formula": "Ba3Fe2TiO9", "space_group": "P6_3mc", "property": "electronic permittivity and Born charges", "method": {"name": "HSE06 perturbation theory, with the ions held, on the structure from r²SCAN+U (U = 2.5 eV on Fe and 1.4 eV on Ti), in its magnetic order", "program": "dft", "known_error": "In our tests of HSE06 on 15 magnetic insulators, beside four in which it gave no value or didn't finish, the electronic permittivity was typically 6% from the measured one, and no crystal's mean error was much over 10%, except in two compounds of Eu, whose values were 20 and 51% too high."}, "notes": ["The indices and the reflectance, at normal incidence, hold well below the gap and above the vibrations, and the polarisability is by Clausius and Mossotti's relation. A single permittivity is a mean over directions, and the single index and the reflectance follow from the mean electronic permittivity. The principal indices are listed lowest first, and the birefringence is their spread.", "Tensors have x along a and y in the plane of a and b, and a Born tensor is that of the atom at its site's listed position, with a row for each direction of the field. An element's sites are numbered in the structure's order.", "The structure's stability wasn't tested in HSE06.", "The remaining notes are on the crystal's structure and ground state.", "In our tests on oxides, the gap in r²SCAN with a U missed measured ones by 0.5 eV on average, and was about as often too wide as too narrow.", "r²SCAN+U can choose the wrong magnetic order, or give one to a crystal that really has none."], "caution": "Some of these results are doubtful; see the notes after them.", "values": {"electronic_permittivity": 6.23, "refractive_index": 2.5, "principal_refractive_indices": [2.477, 2.477, 2.535], "birefringence": 0.058, "reflectance_below_the_gap": 0.183, "electronic_polarisability_Å3_per_formula_unit": 29.7, "electronic_permittivity_tensor": [[6.14, 0, 0], [0, 6.14, 0], [0, 0, 6.43]], "born_charges_e": [{"site": "Ba1", "mean": 2.74, "tensor": [[2.95, 0, 0], [0, 2.95, 0], [0, 0, 2.34]]}, {"site": "Ba2", "mean": 2.71, "tensor": [[3.08, 0, 0], [0, 3.08, 0], [0, 0, 1.99]]}, {"site": "Ba3", "mean": 3.13, "tensor": [[2.91, 0, 0], [0, 2.91, 0], [0, 0, 3.58]]}, {"site": "Fe1", "mean": 5.75, "tensor": [[5.92, 0, 0], [0, 5.92, 0], [0, 0, 5.4]]}, {"site": "Fe2", "mean": 3.88, "tensor": [[3.8, 0, 0], [0, 3.8, 0], [0, 0, 4.04]]}, {"site": "Ti", "mean": 5.09, "tensor": [[3.74, 0, 0], [0, 3.74, 0], [0, 0, 7.78]]}, {"site": "O1", "mean": -3.03, "tensor": [[-3.39, 0.88, -1.06], [0.88, -2.37, 0.61], [-1.68, 0.97, -3.34]]}, {"site": "O2", "mean": -2.52, "tensor": [[-3.36, 1.07, 1.27], [1.07, -2.12, -0.73], [0.83, -0.48, -2.08]]}, {"site": "O3", "mean": -2.22, "tensor": [[-2.17, 0.55, 0.57], [0.55, -1.53, -0.33], [0.31, -0.18, -2.95]]}]}, "structure": {"cell": {"a": 5.699, "c": 13.914}, "sites": [["Ba", "2a", 0, 0, 0], ["Ba", "2b", "1/3", "2/3", 0.1519], ["Ba", "2b", "1/3", "2/3", 0.8338], ["Fe", "2a", 0, 0, 0.247], ["Fe", "2b", "1/3", "2/3", 0.5906], ["Ti", "2b", "1/3", "2/3", 0.3972], ["O", "6c", 0.1672, 0.8328, 0.3314], ["O", "6c", 0.1723, 0.8277, 0.6662], ["O", "6c", 0.48, 0.52, 0.5038]], "relaxed_in": "r²SCAN+U (U = 2.5 eV on Fe and 1.4 eV on Ti)", "starting_structure": "a calculated one from the Materials Project"}, "ground_state": {"method": "r²SCAN+U", "program": "dft", "energy_above_hull_meV_per_atom": 10, "magnetic_order": "antiferromagnetic"}, "notes_on_the_results": {"notes": ["Where the gap without exact exchange is narrow or closed, as it is here, HSE06's electronic permittivity can be far off."]}, "run_times": {"this_property": ["HSE06 single point (30 atoms, 32 k-points, spin-polarised): 99 s on 16 vCPUs (AMD EPYC).", "HSE06 DFPT permittivity and Born charges with their ground state (30 atoms, 32 k-points, further k-points of its own for the field's response, spin-polarised): 27 min on 32 vCPUs (Intel Xeon).", "Together these used 15 vCPU-hours."]}}